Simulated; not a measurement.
{"formula": "Cs2CaMgAs2", "space_group": "P-4m2", "property": "Bader charges", "method": {"name": "r²SCAN+rVV10, with Bader's analysis of the density", "program": "our DFT code", "known_error": "In our tests on over 100 crystals, our DFT code's and VASP's mean charges of an element differed by 0.01 e in the median, and by about 0.3 e at most, in perchlorates, where our DFT code's match a calculation with all the electrons."}, "notes": ["A Bader charge is not an oxidation state: in a salt it's usually smaller, and in an alloy it also counts how the atoms share the space.", "Our own script averages the atoms' charges, and gives any maximum of the density on a bond between two like atoms of a non-metal or metalloid to those atoms.", "The remaining notes are on the crystal's structure and ground state.", "The gap in r²SCAN+rVV10 is typically 20 to 30% too narrow, by our tests."], "structure": {"cell": {"a": 4.871, "c": 8.375}, "sites": [["Cs", "2g", 0, 0.5, 0.3673], ["Ca", "1a", 0, 0, 0], ["Mg", "1b", 0.5, 0.5, 0], ["As", "2g", 0, 0.5, 0.822]], "relaxed_in": "r²SCAN+rVV10", "starting_structure": "a calculated one from the Open Quantum Materials Database"}, "values": {"mean_charges_e": {"Cs": 0.68, "Ca": 1.36, "Mg": 1.52, "As": -2.12}, "mean_basin_volumes_Å3": {"Cs": 39.7, "Ca": 14.6, "Mg": 8.5, "As": 48.1}}, "ground_state": {"method": "r²SCAN+rVV10", "program": "our DFT code", "energy_above_hull_meV_per_atom": 15, "magnetic_order": "none"}, "run_times": {"this_property": ["Our DFT code, r²SCAN+rVV10 single point with Bader charges (6 atoms, 192 k-points): 17 s on 4 vCPUs (Intel Xeon)."]}}